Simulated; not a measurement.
{"formula": "SrZnMnSe3", "space_group": "Cmcm", "property": "magnetocrystalline anisotropy and orbital moments", "method": {"name": "r²SCAN with spin–orbit coupling, in the projected form, by second variation, without the spins' canting", "program": "dft", "known_error": "On insulators with first-row d³ or high-spin d⁵ ions in our tests, it missed the measured anisotropy by up to 0.35 meV per magnetic atom. On eight of those in the DFT code, second variation missed by up to 0.13 meV, which was half of that crystal's measured value, and gave the wrong sign for one with a tiny anisotropy. r²SCAN has no unique form for spins that can tilt. On 60 random magnets with small cells, in the DFT code but with older PAW data and coarser k-meshes, the spin–orbit part in its multicollinear form, which we trust less, differed from the projected form's by a median of 21%, and had the other sign for 6."}, "notes": ["The anisotropy is for 0 K, and includes the dipolar energy. We haven't tested the orbital moments against measurements.", "An element's sites are numbered as they come in the structure.", "The remaining notes are on the crystal's structure and ground state.", "r²SCAN can choose the wrong magnetic order, or give one to a crystal that really has none."], "caution": "Some of these results are doubtful; see the notes after them.", "structure": {"cell": {"a": 4.03, "b": 13.583, "c": 10.406}, "sites": [["Sr", "4c", 0, 0.2429, 0.25], ["Zn", "4c", 0, 0.5263, 0.25], ["Mn", "4a", 0, 0, 0], ["Se", "4c", 0, 0.9203, 0.25], ["Se", "8f", 0, 0.3688, 0.5616]], "relaxed_in": "r²SCAN", "starting_structure": "a calculated one from the Open Quantum Materials Database"}, "values": {"anisotropy_constant_MJ_per_m3": 0.014, "anisotropy_energy_meV_per_magnetic_atom": 0.013, "easy_axis": "a", "hard_axis": "c", "direction_is_clear_of_the_known_error": false, "orbital_moments_μB": {"spins along a": {"Mn": 0.011}, "spins along b": {"Mn": 0.012}}}, "ground_state": {"method": "r²SCAN", "program": "dft", "energy_above_hull_meV_per_atom": 86, "magnetic_order": "antiferromagnetic"}, "notes_on_the_results": {"notes": ["In the calculated order, spins are parallel out to 4.03 Å, and opposed in all of the Mn–Mn pairs at 5.20 Å and in all at 6.58 Å. The real crystal's pattern can be another.", "Spin–orbit coupling is added to the collinear state by second variation. In r²SCAN the spin moments within atomic spheres are Mn ±4.48, Se2 ±0.04 μB. Without spin–orbit coupling, and on a rough k-mesh, the gap is about 1.8 eV.", "The easiest direction comes out as a. Spins along b cost 0.0129 meV per magnetic atom more, and along c, the hardest, 0.0357. The barrier between the first two is K = 0.0145 MJ/m³, to within about 0.0002 from the k-points and their smearing. K is less than semilocal functionals usually miss by in an insulator, so which direction is easier isn't settled.", "In meV per magnetic atom, the energy along b less that along a is made of −0.041 from spin–orbit coupling in second variation and +0.054 from the dipolar fields between the atoms (without a sample's shape). Half the change in each element's spin–orbit energy is Sr −0.001, Zn +0.000, Mn −0.028, Se −0.012. That splits what two elements cause together equally between them, and would add up to the first part if second order were exact.", "Orbital moments are means over a site's atoms, projected on orthogonalised (Löwdin) atomic orbitals, in second variation, and positive where parallel to the atom's spin.", "The dipolar part is summed over the spin density of the run without spin–orbit coupling. It leaves out each atom's field on itself, taking an atom to be all the points that lie nearest to it.", "In its projected form, r²SCAN sees the spin density only along the direction that is being tested, so a tilt of the spins away from that direction has no exchange field. Symmetry lets the spins cant when they lie along some of these directions. The projected form leaves out the energy of that canting, which can exceed the whole anisotropy, and reverse its sign. Second variation in the multicollinear form, which includes canting but can also give an ion a false anisotropy, above all one of spin ½, would make the whole energy along b less that along a +0.0127 meV per magnetic atom, in place of +0.0129.", "The finest k-mesh has 192 points, with a smearing of 0.05 eV. The directions are compared by their free energies at that smearing. The PAW data and the cutoff, of 528 eV, are the defaults of the DFT code.", "The remaining notes are on the crystal's structure and ground state.", "Without a U, the gap in r²SCAN of a compound with moments on an open d shell can be several times too narrow."]}, "run_times": {"this_property": ["r²SCAN single point (24 atoms, 24 k-points, spin-polarised): 26 s on 8 vCPUs (Intel Xeon).", "NumPy and SciPy, dipolar sum over the spin density: 15 s on 8 vCPUs (Intel Xeon).", "r²SCAN single point with force-theorem magnetic anisotropy, continued from the converged state, 3 runs (24 atoms, 24 k-points, spin-polarised): from 96 s to 6.0 min (192-point k-mesh for the non-self-consistent bands) on 8 vCPUs (Intel Xeon), summing to 13 min.", "Together these used 1.8 vCPU-hours."]}}